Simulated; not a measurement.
{"formula": "Ti2Ru3As2", "space_group": "R3m", "property": "point defect", "of": {"defect": "Se on As's site", "site": ["As", "3a", 0, 0, 0.7403]}, "method": {"name": "DD-RSH-CAM supercell at one k-point, with the atoms held where r²SCAN left them after a search in PBEsol, and corrected for its size", "program": "VASP 6.6.1, with our DFT code for the band gap and the permittivities, and pydefect 0.10.1 for the correction", "known_error": "Seventeen donors' levels were 0.19 eV from measured ones on average, but the six deeper than 0.1 eV were 0.4 off and the worst 1.7."}, "notes": ["Charges from +1 to −1 were calculated, in a supercell of 77 atoms whose images lie 11.1 Å apart. There, at one mean-value k-point, away from Γ, VASP relaxed eleven defect structures with PBEsol, and then, with r²SCAN, the best at each charge that the defect held. A relaxation stops, often at its first step in the second functional, once it is predicted to gain under 4 meV more in the first or 8 meV in the second, and that gain is counted. One that runs out of steps may have up to 50 meV left. The size correction (after Kumagai and Oba) uses a static permittivity of 49 to 54 by axis. Of two sites it is on the one that is lowest at a charge of +1, by 0.40 eV in PBEsol. Its other charges were started only there, and on another site its levels may differ.", "VASP then ran DD-RSH-CAM on three of the defect's structures and on the perfect cell, with the atoms held. Those are the states that were stable in r²SCAN or might become so, and the hybrid hasn't tested any other charge. The valence-band top is the perfect cell's highest level, moved by r²SCAN's step from its k-point to the true top, and the gap of 0.6 eV is DD-RSH-CAM's by our DFT code. DD-RSH-CAM's share of exact exchange falls from 100% at short range to 4% at long range, which is the inverse of the crystal's electronic permittivity, and is half way between at 0.3 Å. Where a band edge is made of d levels whose shell isn't full, DD-RSH-CAM's gap can be far too wide: by 1 to 3 eV in the monoxides from MnO to NiO (Liu et al., 2020, J. Phys.: Condens. Matter 32, 015502). In our tests it is 0.7 eV too wide in TiO₂, whose shell is empty, and in LiCoO₂, whose cobalt has no moment, it is 6.5 eV where HSE06 gives 4.2.", "Only the nearest neighbours are listed, so longer bonds may be left out.", "A shallow level's depth isn't the hybrid's own, since the model takes its mass and permittivity from the study in r²SCAN."], "caution": "Some of these results are doubtful; see the notes after them.", "structure": {"cell": {"a": 4.211, "c": 20.565}, "sites": [["Ti", "3a", 0, 0, 0], ["Ti", "3a", 0, 0, 0.4889], ["Ru", "3a", 0, 0, 0.1227], ["Ru", "3a", 0, 0, 0.6173], ["Ru", "3a", 0, 0, 0.8719], ["As", "3a", 0, 0, 0.2523], ["As", "3a", 0, 0, 0.7403]], "relaxed_in": "r²SCAN", "starting_structure": "a calculated one from the Open Quantum Materials Database"}, "values": {"host_band_gap_eV": 0.57, "stable_charges": [1, 0], "further_charges_may_be_stable": true, "transition_levels": [{"charges": "+1/0", "above_valence_band_eV": 0.57, "below_conduction_band_eV": 0.0, "kind": "shallow donor"}]}, "ground_state": {"method": "r²SCAN", "program": "our DFT code", "energy_above_hull_meV_per_atom": 29, "magnetic_order": "none"}, "notes_on_the_results": {"notes": ["As the Fermi level rises through the gap, the defect's charge goes from +1 to 0. (+1/0) is shallow: no deeper state of its electron was found, and a hydrogen-like model with a calculated band mass of 0.66 free-electron masses binds it by under 0.01 eV. No negative state was found to be stable in the gap (though the crossing (+1/−1) lies only 0.17 eV inside the conduction band).", "Counting from the valence-band top, the study from r²SCAN's energies, in HSE06's gap of 0.9 eV, has (+1/0) shallow, under 0.01 eV from the conduction-band bottom by a hydrogen-like model.", "At a charge of +1, it has 5 Ru at 2.50 to 2.79 Å and 6 Ti at 2.86 to 3.00 Å, where As had 5 Ru at 2.53 to 2.71 Å and 6 Ti at 2.86 to 2.96 Å.", "In DD-RSH-CAM some of the charge is in a band at a charge of 0, so that state is left out.", "This method can miss carriers that trap themselves on low-spin Co in its oxides, so it may miss one on Ru here, and a shallow level may in truth be deep. At a charge of −1 the extra electrons spread widely from each of the search's usual starting structures that settled in PBEsol, whose conduction band lies too low. So four distorted starting structures were relaxed again at a k-point where that band lies 0.10 eV higher. None gave a settled structure with those electrons localised in the gap. A DX centre isn't ruled out.", "These further numbers aren't settled. A state at a charge of 0 isn't counted, since some of the charge is in a band. If it is counted, then by DD-RSH-CAM's own states, at +1, 0 and −1, (+1/0) lies 0.12 eV inside the conduction band. The energy of so spread an electron depends on the cell. At its one k-point, the perfect crystal's lowest empty level lies 0.31 eV above the conduction-band bottom, and the electron gains up to 0.07 eV by exchange with itself.", "The remaining notes are on the crystal's structure and ground state.", "At its size, the gap in r²SCAN is typically 20 to 40% too narrow, by our tests, and can be under half the real one."]}, "run_times": {"this_property": ["Our DFT code, r²SCAN DFPT permittivity and Born charges with their ground state (7 atoms, 392 k-points, further k-points of its own for the field's response): 19 s on 16 vCPUs (AMD EPYC).", "Our DFT code, RPA@r²SCAN dielectric matrix at one q-point with its ground state (7 atoms, 4 k-points, 945 empty bands, 150 eV screening cutoff): 10 s on 16 vCPUs (Intel Xeon).", "Our DFT code, DD-RSH-CAM single point (7 atoms, 196 k-points): 52 s on 16 vCPUs (Intel Xeon).", "Our DFT code, DD-RSH-CAM's screened stand-in single point with band energies (7 atoms, 196 k-points, bands at 2 k-points): 80 s on 16 vCPUs (Intel Xeon).", "Our DFT code, r²SCAN single point (7 atoms, 108 k-points): 7 s on 4 vCPUs (Intel Xeon).", "Our DFT code, HSE06 single point with band energies (7 atoms, 196 k-points, bands at 2 k-points): 60 s on 16 vCPUs (Intel Xeon).", "Our DFT code, r²SCAN single point with band energies (7 atoms, 196 k-points, bands at 4 k-points): 10 s on 4 vCPUs (Intel Xeon).", "Our DFT code, r²SCAN DFPT Γ-point phonons, permittivity and Born charges with their ground state (7 atoms, 392 k-points, further k-points of its own for the field's response): 32 s on 16 vCPUs (AMD EPYC).", "pydefect, finite-size charge corrections, 13 runs: 2 to 3 s each on 4 vCPUs (AMD EPYC), summing to 32 s.", "Its runs, timed or not, include those on the perfect crystal, and the semilocal search for the defect's structures."]}}